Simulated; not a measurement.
{"formula": "Ta5N6", "space_group": "P6_3/mcm", "property": "pair of antisites", "of": {"defect": "N and Ta on each other's sites", "ends_as": "another defect, in which an exchanged atom lies far from the site that it was given", "charge": 0}, "method": {"name": "r²SCAN supercell, relaxed in a fixed cell", "program": "dft", "known_error": "It wasn't checked against measurement; in seven tests a larger cell changed it by up to 0.34 eV, and may change it by more where the two atoms aren't neighbours or leave their sites."}, "notes": ["Two nearby atoms of unlike elements, from among N and Ta, were exchanged in a supercell of 88 atoms that repeats every 10.4 Å, and all atoms were relaxed in the fixed cell.", "An element's sites are numbered in the order in which the structure lists them.", "The values leave out spin–orbit coupling."], "caution": "Some of these results are doubtful; see the notes after them.", "values": {"energy_to_exchange_two_nearby_atoms_eV": 5.49}, "structure": {"cell": {"a": 5.185, "c": 10.421}, "sites": [["Ta", "4d", "1/3", "2/3", 0], ["Ta", "6g", 0.3241, 0, 0.25], ["N", "12k", 0.3414, 0, 0.6214]], "relaxed_in": "r²SCAN", "starting_structure": "a measured one from the Crystallography Open Database"}, "ground_state": {"method": "r²SCAN", "program": "dft", "energy_above_hull_meV_per_atom": 18, "magnetic_order": "none"}, "notes_on_the_results": {"notes": ["The cheapest pair that stays exchanged is N–Ta2 (2.19 Å), whose exchange takes 5.49 eV.", "The exchanged Ta ends 1.9 Å and the exchanged N ends 1.3 Å from the site that it was given, so the energy is that of what the swap turns into, and not of a plain pair of antisites. The distances that shorten by 0.4 Å or more, to under 3.6 Å, are 1 N–Ta from 2.91 to 1.94 Å, 1 N–Ta from 2.91 to 2.05 Å, 2 Ta–Ta from 3.70 to 2.96 Å, 4 N–Ta from 3.08 to 2.22 Å, 1 Ta–Ta from 3.70 to 3.12 Å, 1 Ta–Ta from 3.87 to 3.27 Å and 8 more, which may include new bonds. Besides, 1 N and 1 Ta move by 1.3 to 1.9 Å.", "A learned potential (PET-OMat) finds that N–Ta2 (2.19 Å) goes back, so DFT started that pair from the undistorted crystal. Also relaxed: N–Ta2 (3.70 Å), 0.08 eV higher. N–Ta1 (2.13 Å) doesn't count, since on relaxing one of the two atoms goes back to its own site. Further pairs were relaxed only with that potential, which puts N–Ta2 (3.87 Å) and N–Ta1 (3.70 Å) higher, though it can misrank them. The relaxation kept any symmetry that the pair has, which may be all that stops its atoms from going back."]}, "run_times": {"this_property": ["The learned potential PET-OMat, relaxations of a supercell with an antisite pair, 2 runs (88 atoms): 28 s (2 defect positions) and 57 s (3 defect positions) on 16 vCPUs (AMD EPYC).", "r²SCAN relaxation in a fixed cell, 5 runs (88 atoms, 3×3×3 k-mesh): from 72 s (5 steps) to 9.2 min (24 steps) on 16 vCPUs (AMD EPYC), summing to 21 min.", "r²SCAN single point, 9 runs: from 8 s (22 atoms, 864 k-points) to 7.7 min (88 atoms, 6×6×6 k-mesh) on 16 vCPUs (AMD EPYC), summing to 29 min.", "r²SCAN single point (22 atoms, 108 k-points): 11 s on 4 vCPUs (AMD EPYC).", "Together these used 14 vCPU-hours.", "Its runs, timed or not, include those on the perfect crystal."]}}